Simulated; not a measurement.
{"formula": "MnCo4", "space_group": "I4/m", "property": "electric field gradients and quadrupole couplings", "method": {"name": "r²SCAN", "program": "dft", "known_error": "In our tests on 74 crystals, none a known magnet or with a U, 83 quadrupole couplings lay typically 10% from the measured ones, but small ones can be far off, and in four salts with nearly degenerate d orbitals Fe's Mössbauer splittings were mostly 1.6 to 3 times too large."}, "notes": ["The gradients are for atoms at rest. Vzz is the tensor's principal value of largest size. A coupling is the size of eQVzz/h, for the isotope's tabulated quadrupole moment Q (Stone, IAEA, INDC(NDS)-0833, 2021).", "The gradients are those of the magnetic state, whose order, uneven filling of the orbitals or slight distortion can give a site a gradient or an asymmetry that the structure's symmetry forbids. Where it makes a site's atoms differ, the largest is given. An NQR line leaves out the hyperfine field of that order, which would split it.", "The remaining notes are on the crystal's structure and ground state.", "r²SCAN puts the magnetic metals Cr, Fe and Co too low in energy beside many of their compounds, so one that has been made can seem unstable, most of all where that element is among its competing phases.", "r²SCAN can give a metal moments that are too large, or that the real one lacks, and can choose the wrong order."], "caution": "Some of these results are doubtful; see the notes after them.", "structure": {"cell": {"a": 5.549, "c": 3.718}, "sites": [["Mn", "2a", 0, 0, 0], ["Co", "8h", 0.1966, 0.4078, 0]], "relaxed_in": "r²SCAN", "starting_structure": "a calculated one from the Alexandria database"}, "values": {"sites": {"Mn": {"Vzz_1e21_V_per_m2": -0.05, "asymmetry": 0.0, "isotope": "55Mn", "quadrupole_coupling_size_MHz": 0.429, "highest_NQR_line_MHz": 0.129}, "Co": {"Vzz_1e21_V_per_m2": 2.44, "asymmetry": 0.69, "Vzz_axis": "at right angles to c", "isotope": "59Co", "quadrupole_coupling_size_MHz": 24.8, "highest_NQR_line_MHz": 5.05}}}, "ground_state": {"method": "r²SCAN", "program": "dft", "energy_above_hull_meV_per_atom": 106, "magnetic_order": "ferromagnetic"}, "notes_on_the_results": {"notes": ["By Löwdin's projections, Co's d orbitals hold 7.77 electrons, and dxy + dx²−y² − (dxz + dyz)/2 − dz² is +0.09, with z along the axis of Vzz. These counts move charge from anions to cations, so they compare only between sites with like neighbours, and to about 0.03 electron. A positive imbalance makes Vzz more positive, but uneven p orbitals, which aren't counted, often outweigh it.", "At Mn, a coarser mesh of k-points may change the gradient by up to a quarter, or by 0.04 × 10²¹ V/m² where it is small."]}, "run_times": {"this_property": ["r²SCAN single point with electric field gradients, 2 runs (5 atoms, spin-polarised): 34 s (3,072 k-points) and 69 s (6,912 k-points) on 16 vCPUs (AMD EPYC).", "r²SCAN single point (5 atoms, 2,048 k-points, spin-polarised): 99 s on 4 vCPUs (AMD EPYC).", "Together these used 34 vCPU-minutes."]}}